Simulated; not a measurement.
{"formula": "Cr3MnAl2", "space_group": "P4mm", "property": "magnetic moments under pressure", "method": {"name": "r²SCAN, from cells of slightly less and more volume with the shape and atoms relaxed, at 0 K", "program": "dft", "known_error": "In our tests of r²SCAN on three strongly magnetic metals, the net moment's fall with pressure was within 12% of the measured one in two of them, but three times too small in YFe₂, and in 29 crystals whose d ln m/d ln V was 1 or more, another meta-GGA found no magnetic order in half, and typically differed by a factor of two in the rest."}, "notes": ["The remaining notes are on the crystal's structure and ground state.", "r²SCAN puts the magnetic metals Cr, Fe and Co too low in energy beside many of their compounds, so one that has been made can seem unstable, most of all where that element is among its competing phases.", "r²SCAN can give a metal moments that are too large, or that the real one lacks, and can choose the wrong order.", "r²SCAN's large moments on Cr made several metals' volumes over 5% too large in our tests."], "caution": "Some of these results are doubtful; see the notes after them.", "structure": {"cell": {"a": 3.049, "c": 8.81}, "sites": [["Cr", "1a", 0, 0, 0], ["Cr", "1a", 0, 0, 0.348], ["Cr", "1b", 0.5, 0.5, 0.4979], ["Mn", "1b", 0.5, 0.5, 0.8444], ["Al", "1a", 0, 0, 0.6728], ["Al", "1b", 0.5, 0.5, 0.1743]], "relaxed_in": "r²SCAN", "starting_structure": "a calculated one from the Materials Project"}, "values": {"log_moment_slope_with_log_volume": null, "hydrostatic_bulk_modulus_GPa": null}, "ground_state": {"method": "r²SCAN", "program": "dft", "energy_above_hull_meV_per_atom": 49, "magnetic_order": "ferrimagnetic"}, "notes_on_the_results": {"notes": ["Under pressure the cell's shape doesn't follow smoothly, so the numbers that follow may be far off, and don't count as results. With 2% less and more volume (steps of 0.02 in ln V), and the shape and atoms relaxed, in the same magnetic order, the pressure changes by +1.95 and −1.83 GPa, which is a bulk modulus of 94.5 GPa. Each 1% of volume changes a by 0.32% and c by 0.36%. The integral of the spin density's size, which is 2.04 μB per atom, changes by −3.16% when squeezed and by +2.92% when stretched, so d ln m/d ln V is 1.52. The net moment changes by −0.011 and +0.009 μB per formula unit."]}, "run_times": {"this_property": ["r²SCAN relaxation in a fixed cell, 7 runs (6 atoms, 1,024 k-points, spin-polarised): from 13 s (4 steps) to 35 s (5 steps) on 16 vCPUs, summing to 2.8 min."]}}